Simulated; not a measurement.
{"title": "SiH₂* → SiH* + H*, bridging neighbouring atoms of two dimers in one row (Si and Ge) on Si(001)-2×1", "sort": "decomposition of an adsorbed fragment", "process": "epitaxy on Si from the vapour, or its doping, pretreatment or contamination", "equation": "SiH₂* → SiH* + H*", "surface": "Si(001)-2×1: rows of dimers, eight to a cell. It is clean but for the reacting site. The site is neighbouring atoms of two dimers in one row (Si and Ge), which the group bridges. In the equation, * marks a group on the surface.", "series": [{"series": "decomposition of an adsorbed fragment, as the site's atoms change (reaction: SiH₂* → SiH* + H*; crystal: Si; face: (001)-2×1; cover of the other sites: none; site: neighbouring atoms of two dimers in one row, bridged)", "what_changes": "the site's atoms", "here": "bridging neighbouring atoms of two dimers in one row (Si and Ge)"}, {"series": "decomposition of an adsorbed fragment, as the site changes (reaction: SiH₂* → SiH* + H*; crystal: Si; face: (001)-2×1; cover of the other sites: none; site's atoms: Si and Ge)", "what_changes": "the site", "here": "bridging neighbouring atoms of two dimers in one row (Si and Ge)"}], "method": {"slab": "The slab has 7 atomic layers, and was built at the bulk's r²SCAN+rVV10 lattice constants. Its lowest two layers are held, as is the underside's ending of H. The top's reconstruction and cover were chosen, and weren't tested against others. For this record DFT relaxed all but the 64 held atoms of the slab's 147 (GeSi₁₁₂H₃₄), in a periodic cell of 15.37 by 15.37 Å at 90° (2.36 nm²) that is 25 Å high.", "dft": "Plane-wave PAW DFT in our DFT code, with a cutoff of 510 eV (around which the plane waves fade out), the single k-point (0.25, 0.25), Gaussian smearing of 0.02 eV and a dipole correction. Structures were converged on r²SCAN+rVV10's own forces, to 0.03 eV/Å unless a doubt says otherwise, by our optimiser, in which a learned potential only chooses the next point. Each energy is then a single point with a search for lower electronic states, magnetic ones included. The values in HSE06-D3(BJ), rev-vdW-DF2 and RPBE are such single points on r²SCAN+rVV10's structures, and not those methods' own minima or saddles. RPBE has no dispersion term, so can put a state that dispersion binds, as it does a large adsorbed molecule, far too high.", "search": "Paths were searched with the potential PET-MAD (PET-MAD-S 1.6, learned from r²SCAN without spin), with D3(BJ) added. From 4 choices of reacting atoms it relaxed 112 poses with the bonds half made, tried to climb from 16 of them to saddles, and drove the bonds from 10 other starts, and found 13 paths, repeats included. The choices were of these sorts: the group's H moves to a surface Si atom that is bonded to its site; the group's H moves to a surface Si atom that is three or more bonds from its site. 4 of the lowest paths were then tried in DFT. The record gives one that runs downhill from the gas if there is one, and otherwise the lowest, preferring those without side reactions. Each saddle has a negative curvature in DFT, and was followed down on both sides. A lower path, or another reaction altogether, may exist.", "zero_point_terms": "They are harmonic, from the vibrations of 8 atoms at and around the reacting bonds, with all the others held. Each is for r²SCAN+rVV10's own states, and needn't suit a method whose value is between others. ", "warnings": "The optimiser's points go through the program's interface for dynamics, which can warn of a trajectory's energy whenever the search jumps to an unrelated structure. A real change of electronic state at a given structure shows against its single point, and is then listed as a doubt."}, "known_errors": ["This sort of step missed our check against measurements. Against a barrier that we estimated from the measured lifetime of SiH₃ on Si(001) and an assumed prefactor, with zero-point terms added and the lowest of our mechanisms, r²SCAN+rVV10 was 0.34 eV too low (36% of its size). On the same structures the error was 0.34 eV (37%) in HSE06-D3(BJ), 0.53 eV (56%) in rev-vdW-DF2, 0.40 eV (43%) in RPBE.", "In 94 random steps of this kind, a second search with two to four times the tries found a path more than 0.1 eV lower, or one with no barrier, in 6, where barriers averaged 1.0 eV. Six slower ones hadn't ended, and neither search can find a mechanism that wasn't among its routes.", "On our structures, mostly of non-metals, VASP's single points repeated 133 of r²SCAN+rVV10's barriers to 0.008 eV on average (1% of their mean size), and 159 reaction energies to 0.012 eV (1%). A finer k-mesh moved such values by under 0.01 eV on average (under 1%), and by 0.17 eV at most.", "Energies are electronic ones, extrapolated to no smearing, with no zero-point, thermal or entropy terms and no spin–orbit coupling. They hold for this slab and coverage, and the slab's size wasn't varied for this case."], "doubts": ["Some of these results are doubtful; see the notes after them."], "reacting_bonds": {"site_and_mechanism": "the group's H moves to a surface Si atom that is bonded to its site", "bonds_to_form": ["H147–Si12"], "bonds_to_break": ["Si145–H147"]}, "outcome": "One saddle was found on the path.", "values": [{"quantity": "barrier", "definition": "The energy of the saddle less that of the surface before the step. The path itself starts 0.15 eV above the latter, and no barrier between those two was calculated.", "eV": {"r²SCAN+rVV10": 1.0, "HSE06-D3(BJ)": 1.02, "rev-vdW-DF2": 0.69, "RPBE": 0.74}, "agreement": "The slab's 3 methods with dispersion span 0.33 eV, or 33% of r²SCAN+rVV10's value.", "zero_point_term_to_add_eV": {"r²SCAN+rVV10": -0.08}}, {"quantity": "reverse barrier", "definition": "The energy of the saddle less that of the path's end.", "eV": {"r²SCAN+rVV10": 0.84, "HSE06-D3(BJ)": 0.93, "rev-vdW-DF2": 0.82, "RPBE": 0.76}, "agreement": "The slab's 3 methods with dispersion span 0.11 eV, or 13% of r²SCAN+rVV10's value.", "zero_point_term_to_add_eV": {"r²SCAN+rVV10": -0.04}}, {"quantity": "reaction energy", "definition": "The energy of the path's end less that of the surface before the step. It's negative where the step releases energy. The product is the minimum in which this path ends, and may not be the lowest.", "eV": {"r²SCAN+rVV10": 0.16, "HSE06-D3(BJ)": 0.09, "rev-vdW-DF2": -0.13, "RPBE": -0.02}, "agreement": "The slab's 3 methods with dispersion disagree on the sign, and span 0.29 eV, or 181% of r²SCAN+rVV10's value.", "zero_point_term_to_add_eV": {"r²SCAN+rVV10": -0.04}}, {"quantity": "reaction energy to the lowest product found", "definition": "The same equation's energy, to the lowest product of a separate search over sites and conformers, which a learned potential proposed and DFT relaxed. No path to that product was calculated. This case's series take this value. Its route or site, before it relaxed: the group's H moves to a surface Si atom that is bonded to its site. In it Si12 is bonded to H147, Si28, Si24 and Si11; Si145 is bonded to H146, Si11, Ge15 and Si27; H147 is bonded to Si12.", "eV": {"r²SCAN+rVV10": -0.45, "HSE06-D3(BJ)": -0.44, "rev-vdW-DF2": -0.63, "RPBE": -0.54}, "agreement": "The slab's 3 methods with dispersion agree on the sign, and span 0.19 eV, or 42% of r²SCAN+rVV10's value. RPBE, without dispersion, has the same sign as r²SCAN+rVV10."}], "rate_constants": {"about": "log₁₀ of rates in s⁻¹ over one saddle at one site, by harmonic transition-state theory. Each takes its method's energies, and r²SCAN+rVV10's quantum vibrations of the atoms that the zero-point terms cover, with those under 50 cm⁻¹ raised to that. The spread is that of the methods with dispersion. It isn't the whole error, since tunnelling, other paths, anharmonic motion and the other atoms' entropy are left out. None is given where a barrier is too low for the theory, or from a molecule that the method binds by under 3kT. They haven't been checked against measurements, and aren't rates of growth or etching.", "tables": [{"of": "From the surface before the step over the saddle.", "rates": [{"celsius": 400, "log10_per_second": {"r²SCAN+rVV10": 6.1, "HSE06-D3(BJ)": 6.0, "rev-vdW-DF2": 8.4, "RPBE": 8.0}, "spread_in_decades": 2.4}, {"celsius": 600, "log10_per_second": {"r²SCAN+rVV10": 7.8, "HSE06-D3(BJ)": 7.7, "rev-vdW-DF2": 9.5, "RPBE": 9.2}, "spread_in_decades": 1.8}, {"celsius": 800, "log10_per_second": {"r²SCAN+rVV10": 8.8, "HSE06-D3(BJ)": 8.7, "rev-vdW-DF2": 10.2, "RPBE": 10.0}, "spread_in_decades": 1.5}, {"celsius": 1000, "log10_per_second": {"r²SCAN+rVV10": 9.5, "HSE06-D3(BJ)": 9.4, "rev-vdW-DF2": 10.7, "RPBE": 10.5}, "spread_in_decades": 1.3}]}, {"of": "Backwards from the path's end over the saddle. ", "rates": [{"celsius": 400, "log10_per_second": {"r²SCAN+rVV10": 7.0, "HSE06-D3(BJ)": 6.4, "rev-vdW-DF2": 7.2, "RPBE": 7.6}, "spread_in_decades": 0.8}, {"celsius": 600, "log10_per_second": {"r²SCAN+rVV10": 8.5, "HSE06-D3(BJ)": 7.9, "rev-vdW-DF2": 8.6, "RPBE": 8.9}, "spread_in_decades": 0.7}, {"celsius": 800, "log10_per_second": {"r²SCAN+rVV10": 9.4, "HSE06-D3(BJ)": 8.9, "rev-vdW-DF2": 9.4, "RPBE": 9.7}, "spread_in_decades": 0.5}, {"celsius": 1000, "log10_per_second": {"r²SCAN+rVV10": 10.0, "HSE06-D3(BJ)": 9.6, "rev-vdW-DF2": 10.0, "RPBE": 10.3}, "spread_in_decades": 0.4}]}]}, "notes": ["HSE06-D3(BJ)'s values are less sure, since the program warned of the surface before the step, the saddle and the path's end (dispersion reference change)."], "states": {"about": "All of these are r²SCAN+rVV10's, unless a key names another method. An atom's number is its place in the cell, and a bonded neighbour is any atom within about 1.3 times the sum of the covalent radii, which at a saddle can be a mere contact. Energies count from the surface before the step, with any arriving gas far away. An imaginary wavenumber is from DFT's curvature along a direction that the optimiser's model gave, so its size is a lower limit. Stiff vibrations are the harmonic ones above 1300 cm⁻¹, of the atoms around the reacting bonds alone. Bader's charges are left out where their basins were doubtful, and on a slab with covalent bonds between like atoms, where their signs can mislead. Löwdin's are on another scale, and are too positive by the electrons that their orbitals miss, as their mean shows. Atoms' moments are Hirshfeld's. A slab's gap and edges are those of the whole thin slab at its k-points, surface states and underside included, so they aren't the material's own. Those points omit Γ, so they can overstate even the slab's gap, and serve only to compare states. The dipole is the whole cell's, and is positive where its positive end is on top.", "in_order": [{"state": "the surface before the step", "is": "a minimum", "energy_eV": 0.0, "lengths_Å": {"H147–Si12": 4.53, "Si145–H147": 1.49}, "stiff_vibrations_per_cm": [2153, 2178], "bonded_neighbours_Å": {"Si12": "Si28 2.33, Si24 2.35, Si11 2.39", "Si145": "H147 1.49, H146 1.49, Si11 2.40, Ge15 2.46", "H147": "Si145 1.49"}, "loewdin_charges_e": {"Si12": 0.04, "Si145": 0.38, "H147": -0.05, "mean of all atoms": 0.04}, "moments_muB": {"cell": 0.0, "Si16": -0.56, "Si12": 0.56}, "gap_eV": {"r²SCAN+rVV10": 0.54, "HSE06-D3(BJ)": 0.89}, "band_edges_from_the_vacuum_eV": {"r²SCAN+rVV10": {"highest_filled": -5.13, "lowest_empty": -4.6}, "HSE06-D3(BJ)": {"highest_filled": -5.28, "lowest_empty": -4.39}}, "dipole_e_Å": -0.15}, {"state": "the path's start", "is": "a minimum", "energy_eV": 0.15, "lengths_Å": {"H147–Si12": 4.68, "Si145–H147": 1.49}}, {"state": "the saddle", "is": "a saddle", "energy_eV": 1.0, "lengths_Å": {"H147–Si12": 1.65, "Si145–H147": 1.88}, "angles_deg": {"Si145–H147–Si12": 105}, "imaginary_wavenumber_per_cm": 263, "stiff_vibrations_per_cm": [1482, 2095], "bonded_neighbours_Å": {"Si12": "H147 1.65, Si28 2.34, Si11 2.38, Si24 2.43, Si145 2.81", "Si145": "H146 1.50, H147 1.88, Si11 2.33, Si12 2.81, Ge15 2.60", "H147": "Si12 1.65, Si145 1.88"}, "loewdin_charges_e": {"Si12": 0.2, "Si145": 0.4, "H147": -0.05, "mean of all atoms": 0.04}, "gap_eV": {"r²SCAN+rVV10": 0.61, "HSE06-D3(BJ)": 0.98}, "dipole_e_Å": -0.1}, {"state": "the path's end", "is": "a minimum", "energy_eV": 0.16, "lengths_Å": {"H147–Si12": 1.49, "Si145–H147": 4.67}, "stiff_vibrations_per_cm": [1524, 2160], "bonded_neighbours_Å": {"Si12": "H147 1.49, Si28 2.36, Si24 2.36, Si11 2.39", "Si145": "H146 1.62, Si11 2.35, Si27 2.43, Ge15 2.87", "H147": "Si12 1.49"}, "loewdin_charges_e": {"Si12": 0.16, "Si145": 0.11, "H147": -0.04, "mean of all atoms": 0.04}, "gap_eV": {"r²SCAN+rVV10": 0.64, "HSE06-D3(BJ)": 1.02}, "dipole_e_Å": -0.26, "other_bonds_since_the_reactants": "Ge15–H146 and Si27–Si145 formed"}]}, "structures": {"about": "Positions in Å of the reacting groups and the atoms that hold them, with the vacuum along +z. The slab is periodic in its plane, so two bonded atoms may be printed a cell apart. The minima and saddles are r²SCAN+rVV10's.", "the path's start": "Si11 8.36 7.88 14.97; Si12 10.68 7.74 14.52; Ge15 8.48 11.34 15.04; Si24 11.44 5.66 13.83; Si27 7.85 9.62 13.48; Si28 11.48 9.75 13.74; Si145 7.65 9.58 16.53; H146 6.16 9.52 16.45; H147 8.04 9.49 17.97", "the saddle": "Si11 8.29 7.78 14.79; Si12 10.67 7.86 14.78; Ge15 8.72 11.27 15.00; Si24 11.39 5.71 13.90; Si27 7.82 9.62 13.48; Si28 11.43 9.76 13.64; Si145 8.92 9.18 16.54; H146 9.06 8.83 18.00; H147 10.66 8.51 16.30", "the path's end": "Si11 8.57 7.77 15.01; Si12 10.96 7.71 14.96; Ge15 8.69 11.48 14.79; Si24 11.43 5.71 13.80; Si27 7.74 9.59 13.58; Si28 11.48 9.69 13.80; Si145 7.09 9.37 15.91; H146 8.17 10.50 16.37; H147 11.43 7.71 16.37"}, "notes_on_the_results": {"doubts": ["A further relaxation, which began with an unpaired electron on each lone dangling bond, lowered the surface before the step by 0.29 eV in r²SCAN+rVV10, and the values use that form. The way to it wasn't calculated, and any other state with two such bonds may be too high by about as much.", "The program warned of the lowest product in HSE06-D3(BJ) (dispersion reference change)."]}, "run_times": ["relaxations with the learned potential PET-MAD and D3(BJ) (147 atoms): 59 s on 8 vCPUs (AMD EPYC).", "r²SCAN+rVV10 relaxation in our DFT code, with the learned potential PET-MAD choosing the steps, 10 runs (147 to 149 atoms): 57 to 259 s each on 16 vCPUs (AMD EPYC, Intel Xeon).", "r²SCAN+rVV10 single point in our DFT code, with a search for lower electronic states, 12 runs (147 atoms): 167 to 620 s each on 16 vCPUs (AMD EPYC, Intel Xeon).", "search for the step's paths with the learned potential PET-MAD and D3(BJ) (147 atoms): 647 s on 16 vCPUs (AMD EPYC).", "r²SCAN+rVV10 search for saddles and their ends in our DFT code, with the learned potential PET-MAD choosing the steps (147 atoms): 1,962 s on 16 vCPUs (AMD EPYC).", "rev-vdW-DF2 single point in our DFT code, with a search for lower electronic states, 2 runs (147 atoms): 166 to 619 s each on 16 vCPUs (Intel Xeon).", "RPBE single point in our DFT code, with a search for lower electronic states, 2 runs (147 atoms): 54 to 115 s each on 16 vCPUs (AMD EPYC).", "HSE06-D3(BJ) single point in our DFT code, with a search for lower electronic states, 2 runs (147 atoms): 1,197 to 1,432 s each on 16 vCPUs (Intel Xeon).", "rev-vdW-DF2 single points on 2 structures in our DFT code, with a search for lower electronic states (147 atoms): 126 s on 16 vCPUs (AMD EPYC).", "RPBE single points on 2 structures in our DFT code, with a search for lower electronic states (147 atoms): 185 s on 16 vCPUs (Intel Xeon).", "HSE06-D3(BJ) single points on 2 structures in our DFT code, with a search for lower electronic states (147 atoms): 3,943 s on 16 vCPUs (Intel Xeon).", "r²SCAN+rVV10 force constants by finite differences in our DFT code, 3 runs (147 atoms): 704 to 3,974 s each on 16 vCPUs (AMD EPYC, Intel Xeon).", "search for the lowest product with the learned potential PET-MAD and D3(BJ) (147 atoms): 457 s on 16 vCPUs (AMD EPYC)."]}